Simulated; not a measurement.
{"material": "amorphous SiO₂/largely crystalline HfO₂ with an oxide layer of 50% Ba and 50% La, at 3.6×10¹⁴ cations/cm²", "family": "thinner and thicker dipole layers between amorphous silica and largely crystalline hafnia", "design": {"dopant": "La", "codopant": "Ba", "share": 50, "cations": 4}, "added_cations_1e14_per_cm2": {"Ba": 1.81, "La": 1.81}, "method": "Learned potentials made this structure. NEP89 quenched the two films, and PET-MAD relaxed them, and then, with every mass set to 25 u, melted the middle of the stack at 5000 K, held it at 3200 K for 4.5 ps, cooled it to 1400 K in 9 ps and then to 100 K, and relaxed it. r²SCAN at 500 eV (PAW, Γ point, dipole correction) then relaxed it for up to 12 steps, towards 0.12 eV/Å. Atoms tagged 0 stayed where the potentials put them, and those tagged 2 moved as one body. The undoped stacks' and crystalline oxides' values were calculated beforehand in the DFT code, with the same PAW files. A threshold shift is the vacuum step of a blank, which is the same stack with a layer of HfO₂, less this stack's. The blank's layer has as many cations as this one. What HSE06 adds to the blank is taken from a blank with eight. No cell was tested for whether bonds still join the silica to the hafnia.", "check_against_measurements": "At this dose the method failed its check. With La, Al and Y, mean shifts from the blank were 0.165 V off, where predicting no shift gives 0.166, though the three came out in the measured order. From the stack with no layer, which wasn't the check's zero, they were 0.05 V off. The measured values were interpolated or scaled from other doses, and the other elements and quantities are unchecked at this one. No measured shift was compared for Ba. Measured with La alone, in other stacks: −55 mV for each 10¹⁴/cm² (Suarez-Segovia et al., IEEE Electron Device Letters), and −0.35 V from a cap of unknown dose (Sato et al., VLSI Symposium 2008).", "limits": "There is no silicon channel, gate metal or fixed charge, and the layer was put at the interface by hand. The potentials have no explicit long-range electrostatics. PET-MAD's energies favour large dipoles more than r²SCAN's do, so it probably exaggerates differences between layers. The slab's free faces can set its gap. The melt's height is fixed by an assumed volume for each oxide, which the added thickness mostly repeats.", "note": "This is one small glass. Its step scatters from glass to glass by 0.6 to 1.2 V, depending on the layer, so only the mean of many is a prediction. A state's shares are as the DFT code divides it among the atoms, and another division would give other shares.", "zero_of_the_shifts": "The blank only adds HfO₂ to HfO₂, which should shift nothing, yet its vacuum step lies 0.21 ± 0.05 V from that of the stack with no layer, for an unknown cause. So the zero of these shifts is unsure by about that much, and those from the blank were mostly more negative than the measured ones.", "threshold_shift_of_all_cells_V": {"mean": -0.642, "standard_error": 0.069, "cells": 128, "mean_from_the_stack_with_no_layer": -0.429}, "r2SCAN": {"vacuum_step_hafnia_less_silica_eV": -0.232, "slab_gap_eV": 4.196, "highest_filled_state_shares": {"O": 0.95, "Si": 0.0, "Hf": 0.05, "Ba": 0.0, "La": 0.0}, "lowest_empty_state_shares": {"O": 0.58, "Si": 0.14, "Hf": 0.12, "Ba": 0.06, "La": 0.1}, "threshold_shift_V": -0.956, "largest_force_left_eV_per_angstrom": 0.106, "dopants": {"Ba": {"effective_coordination_number": 5.36, "oxygen_bond_angstrom": 2.702, "share_of_its_oxygens_on_Si": 0.83, "share_of_its_oxygens_on_Hf": 0.25}, "La": {"effective_coordination_number": 4.84, "oxygen_bond_angstrom": 2.409, "share_of_its_oxygens_on_Si": 0.45, "share_of_its_oxygens_on_Hf": 0.73}}, "Si_O_Si_bridges": 43, "oxygens_on_one_Si": 10, "O_O_bonds": 0}, "structure_from_the_learned_potentials": {"cell_angstrom": [10.5, 10.5, 28.0], "elements": "O O O O O O Si O O O O O Si Si O O Si O O Si O O Si Si O O O Si O Si Si O O O O O Si O O O Si O O Si Si Si O Si Si Si Si Si O O Si Si O O O O O Si O O Si O O O O O O O Hf O Hf Hf O Hf Hf Hf O Hf O O O O O O O Hf Hf O Hf Hf O O O O Hf O O O Hf O O O O Hf O O O O O Hf O O O Hf Hf Hf O Hf O O O Hf Hf O O O O O O O O O O Hf Hf O O O Hf O O Ba La Ba O O O O La", "tags": "110111010000111101000011111101010110011010100010111110011111100110000001211121212222122121212111212211212112111221112111122221221122122221211122111111111", "positions_angstrom": [[4.774, 1.106, 12.716], [0.817, 0.141, 12.302], [5.738, 10.232, 6.242], [3.414, 9.469, 12.683], [0.766, 4.691, 10.191], [4.527, 1.932, 10.285], [6.43, 6.566, 7.47], [9.768, 6.63, 11.263], [1.25, 0.537, 7.355], [0.655, 1.933, 5.235], [3.642, 8.702, 6.68], [6.142, 5.999, 8.992], [3.444, 4.274, 13.106], [4.662, 6.126, 9.798], [10.075, 1.252, 8.986], [5.094, 9.994, 10.635], [0.728, 7.141, 7.871], [2.015, 2.462, 9.514], [9.621, 7.134, 5.324], [8.644, 1.46, 8.209], [10.139, 5.967, 7.628], [3.02, 0.403, 5.562], [2.268, 4.001, 10.191], [1.008, 9.965, 15.926], [6.062, 9.333, 13.113], [7.54, 0.065, 15.08], [9.821, 9.298, 10.631], [10.176, 4.984, 11.379], [0.461, 9.756, 5.129], [4.918, 10.034, 12.257], [0.999, 1.764, 8.392], [3.522, 4.86, 9.554], [2.16, 6.698, 7.219], [0.936, 7.475, 9.413], [6.846, 2.419, 11.625], [4.944, 6.432, 6.756], [1.363, 0.512, 5.738], [7.854, 2.401, 9.262], [9.248, 1.474, 11.405], [7.773, 0.113, 7.983], [4.048, 0.443, 9.746], [8.379, 9.39, 5.813], [4.868, 3.697, 12.43], [7.14, 9.61, 6.87], [4.124, 10.233, 6.619], [3.674, 7.267, 7.391], [2.81, 3.155, 14.129], [10.28, 2.947, 6.219], [0.146, 7.892, 10.722], [9.743, 10.487, 11.784], [2.062, 9.717, 11.76], [8.238, 2.609, 10.826], [8.6, 3.124, 14.298], [0.056, 8.493, 7.276], [9.87, 8.713, 5.823], [5.245, 2.326, 11.705], [8.489, 9.038, 18.267], [1.374, 8.228, 11.771], [2.515, 3.982, 11.788], [8.7, 9.875, 12.831], [9.977, 9.821, 15.35], [9.252, 5.818, 6.272], [8.962, 2.128, 6.757], [5.026, 6.381, 11.301], [7.566, 9.4, 13.913], [9.746, 4.379, 5.628], [3.961, 7.389, 8.986], [6.796, 8.162, 7.533], [7.65, 5.815, 6.678], [4.055, 0.388, 8.113], [0.745, 3.134, 7.535], [2.605, 10.391, 10.364], [5.208, 6.509, 21.34], [7.51, 3.679, 16.899], [7.294, 2.3, 15.456], [6.954, 2.684, 18.723], [5.207, 2.625, 22.814], [8.741, 5.209, 17.672], [3.457, 3.921, 22.444], [4.915, 0.103, 17.537], [1.708, 2.625, 22.816], [6.959, 9.172, 22.441], [10.458, 0.142, 21.055], [6.958, 2.671, 20.859], [6.921, 1.094, 17.248], [5.21, 7.877, 22.812], [5.207, 10.317, 22.866], [5.486, 2.567, 14.876], [3.456, 2.67, 20.859], [1.57, 5.71, 17.162], [3.458, 9.171, 22.441], [8.772, 1.304, 19.186], [6.955, 3.921, 22.444], [10.319, 2.542, 18.674], [0.012, 4.154, 17.316], [2.524, 4.387, 18.213], [3.458, 0.143, 21.052], [0.508, 9.69, 17.54], [8.706, 6.507, 21.342], [10.461, 7.921, 20.855], [3.323, 9.731, 18.325], [8.655, 3.895, 19.151], [10.458, 9.169, 22.443], [3.833, 5.682, 13.765], [3.459, 5.394, 21.055], [1.661, 7.073, 19.066], [5.224, 1.271, 19.227], [1.707, 6.507, 21.339], [3.256, 6.921, 16.928], [10.254, 6.797, 17.166], [1.717, 0.872, 15.479], [8.708, 7.876, 22.813], [8.707, 10.318, 22.871], [8.805, 0.009, 16.902], [4.44, 10.241, 15.515], [5.582, 8.71, 17.586], [10.459, 2.669, 20.862], [6.928, 7.622, 18.586], [10.321, 8.106, 18.692], [3.582, 2.892, 18.777], [7.261, 6.414, 17.119], [5.209, 1.258, 21.341], [3.459, 7.92, 20.857], [1.707, 5.067, 22.867], [5.207, 5.067, 22.868], [3.738, 1.584, 15.08], [1.708, 1.257, 21.343], [8.709, 2.626, 22.816], [7.761, 7.866, 14.286], [1.292, 5.333, 15.293], [8.704, 5.067, 22.87], [6.956, 5.393, 21.054], [5.203, 6.778, 19.282], [6.961, 7.922, 20.856], [1.707, 7.875, 22.81], [6.96, 0.145, 21.054], [1.709, 10.316, 22.869], [3.595, 7.853, 18.688], [10.457, 3.921, 22.446], [1.652, 1.826, 19.166], [1.836, 8.708, 15.293], [8.781, 6.665, 19.244], [8.71, 1.258, 21.345], [10.455, 5.393, 21.056], [5.349, 3.804, 18.78], [10.348, 7.239, 14.252], [0.339, 3.235, 14.82], [6.658, 5.646, 12.954], [3.847, 1.882, 17.017], [9.73, 1.732, 16.79], [0.029, 4.792, 12.905], [8.798, 4.12, 11.041], [3.902, 7.873, 14.99]]}, "structure_after_r2SCAN": {"cell_angstrom": [10.5, 10.5, 28.0], "elements": "O O O O O O Si O O O O O Si Si O O Si O O Si O O Si Si O O O Si O Si Si O O O O O Si O O O Si O O Si Si Si O Si Si Si Si Si O O Si Si O O O O O Si O O Si O O O O O O O Hf O Hf Hf O Hf Hf Hf O Hf O O O O O O O Hf Hf O Hf Hf O O O O Hf O O O Hf O O O O Hf O O O O O Hf O O O Hf Hf Hf O Hf O O O Hf Hf O O O O O O O O O O Hf Hf O O O Hf O O Ba La Ba O O O O La", "tags": "110111010000111101000011111101010110011010100010111110011111100110000001211121212222122121212111212211212112111221112111122221221122122221211122111111111", "positions_angstrom": [[4.878, 0.877, 12.689], [0.869, 0.019, 12.31], [5.738, 10.232, 6.242], [3.471, 9.303, 12.646], [0.821, 4.604, 10.219], [4.58, 1.803, 10.304], [6.43, 6.566, 7.47], [9.816, 6.499, 11.296], [1.25, 0.537, 7.355], [0.655, 1.933, 5.235], [3.642, 8.702, 6.68], [6.142, 5.999, 8.992], [3.509, 4.007, 13.125], [4.651, 6.115, 9.801], [10.078, 1.24, 8.968], [5.122, 9.836, 10.568], [0.728, 7.141, 7.871], [2.057, 2.409, 9.486], [9.621, 7.134, 5.324], [8.644, 1.46, 8.209], [10.139, 5.967, 7.628], [3.02, 0.403, 5.562], [2.322, 3.926, 10.206], [1.083, 9.595, 15.922], [6.147, 9.092, 13.008], [7.602, -0.305, 15.079], [9.866, 9.183, 10.629], [10.222, 4.854, 11.403], [0.461, 9.756, 5.129], [4.984, 9.813, 12.197], [0.999, 1.764, 8.392], [3.541, 4.832, 9.561], [2.16, 6.698, 7.219], [0.941, 7.404, 9.417], [6.923, 2.241, 11.648], [4.944, 6.432, 6.756], [1.363, 0.512, 5.738], [7.865, 2.366, 9.287], [9.337, 1.367, 11.383], [7.773, 0.113, 7.983], [4.071, 0.336, 9.748], [8.379, 9.39, 5.813], [4.945, 3.504, 12.432], [7.14, 9.61, 6.87], [4.124, 10.233, 6.619], [3.674, 7.267, 7.391], [2.931, 2.811, 14.084], [10.28, 2.947, 6.219], [0.173, 7.773, 10.753], [9.797, 10.37, 11.779], [2.108, 9.583, 11.76], [8.298, 2.494, 10.851], [8.714, 2.698, 14.269], [0.056, 8.493, 7.276], [9.87, 8.713, 5.823], [5.326, 2.128, 11.725], [8.618, 8.571, 18.244], [1.416, 8.098, 11.774], [2.584, 3.801, 11.79], [8.727, 9.783, 12.801], [10.05, 9.444, 15.354], [9.252, 5.818, 6.272], [8.962, 2.128, 6.757], [5.001, 6.382, 11.302], [7.635, 9.137, 13.831], [9.746, 4.379, 5.628], [3.961, 7.389, 8.986], [6.796, 8.162, 7.533], [7.65, 5.815, 6.678], [4.055, 0.388, 8.113], [0.745, 3.134, 7.535], [2.628, 10.284, 10.363], [5.337, 6.001, 21.303], [7.619, 3.236, 16.907], [7.396, 1.899, 15.432], [7.058, 2.231, 18.707], [5.336, 2.117, 22.776], [8.876, 4.737, 17.661], [3.587, 3.413, 22.406], [5.031, -0.343, 17.482], [1.837, 2.118, 22.779], [7.088, 8.664, 22.404], [10.587, -0.366, 21.018], [7.087, 2.164, 20.822], [7.024, 0.673, 17.231], [5.339, 7.37, 22.774], [5.337, 9.81, 22.828], [5.592, 2.182, 14.87], [3.585, 2.163, 20.821], [1.701, 5.258, 17.148], [3.587, 8.664, 22.404], [8.921, 0.796, 19.118], [7.085, 3.414, 22.406], [10.454, 2.078, 18.638], [0.146, 3.714, 17.3], [2.638, 3.925, 18.204], [3.587, -0.364, 21.014], [0.625, 9.272, 17.534], [8.835, 6.0, 21.304], [10.59, 7.414, 20.818], [3.46, 9.252, 18.261], [8.792, 3.41, 19.138], [10.587, 8.661, 22.405], [3.903, 5.413, 13.779], [3.588, 4.886, 21.017], [1.786, 6.605, 19.024], [5.344, 0.788, 19.191], [1.836, 6.0, 21.302], [3.374, 6.474, 16.889], [10.387, 6.356, 17.134], [1.81, 0.496, 15.451], [8.837, 7.369, 22.775], [8.836, 9.81, 22.833], [8.883, -0.386, 16.945], [4.565, 9.875, 15.448], [5.75, 8.287, 17.524], [10.588, 2.161, 20.824], [7.058, 7.161, 18.531], [10.439, 7.656, 18.66], [3.695, 2.428, 18.76], [7.437, 5.98, 17.055], [5.338, 0.75, 21.304], [3.588, 7.413, 20.819], [1.837, 4.559, 22.829], [5.336, 4.56, 22.831], [3.841, 1.216, 15.058], [1.837, 0.75, 21.306], [8.838, 2.119, 22.779], [7.874, 7.587, 14.098], [1.418, 4.892, 15.278], [8.833, 4.559, 22.832], [7.086, 4.886, 21.016], [5.34, 6.317, 19.232], [7.09, 7.414, 20.818], [1.836, 7.368, 22.773], [7.089, -0.362, 21.016], [1.838, 9.809, 22.832], [3.72, 7.381, 18.658], [10.586, 3.414, 22.408], [1.776, 1.35, 19.13], [1.91, 8.347, 15.272], [8.91, 6.186, 19.208], [8.839, 0.751, 21.307], [10.585, 4.886, 21.018], [5.461, 3.338, 18.783], [10.418, 6.859, 14.342], [0.434, 2.833, 14.798], [6.75, 5.509, 12.764], [3.963, 1.453, 16.992], [9.842, 1.322, 16.753], [0.068, 4.576, 12.911], [8.827, 4.019, 11.049], [3.978, 7.518, 14.972]]}, "run_times": ["melt and quench of 2 cells with the learned potential PET-MAD, 64 runs (153 atoms): 1,863 to 4,908 s each on 4 vCPUs (AMD EPYC, Intel Xeon).", "r²SCAN relaxation, 128 runs (153 atoms): 119 to 816 s each on 16 vCPUs (AMD EPYC, Intel Xeon).", "HSE06 single point, 4 runs (153 atoms): 329 to 444 s each on 16 vCPUs (AMD EPYC)."]}